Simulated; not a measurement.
{"formula": "C7H8ClNO3S", "space_group": "Cc", "property": "spin–orbit splittings at the band edges", "method": {"name": "r²SCAN with spin–orbit coupling", "program": "dft", "known_error": "In our tests on 11 semiconductors with no atom heavier than tellurium, r²SCAN's split-off energies were typically 5% under the measured ones (in Carrier and Wei, arXiv:cond-mat/0403409), while its gaps are usually too narrow, and its spin splittings have had only one test against measurement (Sakano et al., arXiv:1205.3005)."}, "notes": ["The bands, and so the gap, were made self-consistent with spin–orbit coupling, with no atom moved.", "Coordinates of k are in the reciprocal axes of the conventional cell.", "The remaining notes are on the crystal's structure and ground state.", "In a crystal of molecules, the gap in r²SCAN+rVV10 was typically 35 to 45% narrower than by G₀W₀ in our tests."], "structure": {"cell": {"a": 7.094, "b": 31.432, "c": 4.901, "beta": 129.98}, "sites": [["C", "4a", 0, 0.0562, 0], ["C", "4a", 0.0346, 0.3436, 0.8816], ["C", "4a", 0.0549, 0.3815, 0.7573], ["C", "4a", 0.173, 0.1287, 0.2672], ["C", "4a", 0.1877, 0.0905, 0.1367], ["C", "4a", 0.3412, 0.1613, 0.3859], ["C", "4a", 0.3839, 0.0864, 0.1375], ["H", "4a", 0.0236, 0.1337, 0.2707], ["H", "4a", 0.0832, 0.0276, 0.1639], ["H", "4a", 0.1506, 0.1983, 0.4816], ["H", "4a", 0.2056, 0.3857, 0.7559], ["H", "4a", 0.288, 0.2273, 0.366], ["H", "4a", 0.3528, 0.4333, 0.4983], ["H", "4a", 0.4519, 0.2076, 0.7726], ["H", "4a", 0.4183, 0.453, 0.2289], ["O", "4a", 0.1086, 0.2724, 0.7034], ["O", "4a", 0.3126, 0.2839, 0.3289], ["O", "4a", 0.4497, 0.323, 1.0523], ["N", "4a", 0.3065, 0.2005, 0.5057], ["S", "4a", 0.2466, 0.302, 1.003], ["Cl", "4a", 0.4193, 0.0398, 0.9822]], "relaxed_in": "r²SCAN+rVV10", "starting_structure": "a measured one from the Crystallography Open Database"}, "values": {"r²SCAN_gap_without_the_coupling_eV": 4.25, "r²SCAN_gap_with_the_coupling_eV": 4.25, "valence_top_at": "near k = (0.83, 1, −0.42)", "conduction_bottom_at": "zone-boundary point k = (0.5, 0.5, 0)", "valence_spin_splitting_meV": 1, "conduction_spin_splitting_meV": 0, "conduction_spin_splitting_coefficient_α_eV_Å": "under 0.05"}, "ground_state": {"method": "r²SCAN+rVV10", "program": "dft", "energy_above_hull_meV_per_atom": 217, "magnetic_order": "none"}, "notes_on_the_results": {"notes": ["Without the coupling, neither edge is a threefold level that lies clear of the other bands, so no split-off energy is given.", "Spins at the valence edge: the band's two branches lie within 1 meV of each other. The edge lies 0.148 Å⁻¹ from the zone-boundary point k = (0, 0, 0.5), where time reversal makes them meet, and 14 meV higher than the band there. That is more than the splitting, so the edge has been moved by something else, and no linear coefficient describes it.", "Spins at the conduction edge: the band's two branches lie within 1 meV of each other. Near the zone-boundary point k = (0.5, 0.5, 0) they have no splitting that is linear in k, or one with a coefficient under 0.05 eV Å."]}, "run_times": {"this_property": ["r²SCAN single point (42 atoms, 25 k-points): 27 s on 4 vCPUs (AMD EPYC).", "r²SCAN single point (42 atoms, 108 k-points): 21 s on 16 vCPUs (AMD EPYC).", "r²SCAN single point with band energies, 2 runs (42 atoms, 25 k-points): 19 s (bands at 44 k-points) and 26 s (bands at 71 k-points) on 16 vCPUs (AMD EPYC).", "r²SCAN+SOC single point with band energies (42 atoms, 25 k-points, with a search for the band edges over many further k-points): 1.7 min on 16 vCPUs (AMD EPYC).", "Together these used 47 vCPU-minutes."]}}